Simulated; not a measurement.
{"formula": "Sr3V2O8", "space_group": "R-3m", "property": "Seebeck coefficient against doping and temperature", "of": {"carriers": "electrons"}, "method": {"name": "Boltzmann equation at a constant relaxation time, on HSE06's bands with spin–orbit coupling, as our own script fitted them to its levels and r²SCAN's", "program": "The DFT code and BoltzTraP2 26.3.1", "known_error": "In our only tests with gaps over 1 eV in r²SCAN, on three oxides and TiCoSb, whose gaps reach 2.2 eV, it fell short of all 14 measured coefficients, typically by a third."}, "notes": ["BoltzTraP2 interpolated the bands from 258 k-points that symmetry leaves distinct, and misses further points near the edges by about 2 meV.", "Each mass is that of one parabolic band with as many electrons and the same conductivity or Seebeck coefficient.", "The values without an axis are for grains of all orientations side by side.", "While one sign of carrier conducts, the coefficient depends on how the relaxation time changes with energy, and not on its length. The second set of values has scattering in proportion to the density of states, which in doped crystals missed measurements by more, nearly always falling short, and sometimes had the wrong sign.", "Doping only moves the Fermi level in the static crystal's bands, which is crude at 10²¹ per cm³. Phonon drag and polarons are left out, and whether the crystal can be so doped or so heated isn't calculated.", "The remaining notes are on the crystal's structure and ground state.", "In our tests on thirteen oxides of pentavalent V, the gap in r²SCAN was from 13% narrower than the measured one to 30% wider, and more often wider."], "caution": "Some of these results are doubtful; see the notes after them.", "structure": {"cell": {"a": 5.609, "c": 20.119}, "sites": [["Sr", "3a", 0, 0, 0], ["Sr", "6c", 0, 0, 0.202], ["V", "6c", 0, 0, 0.4061], ["O", "6c", 0, 0, 0.3219], ["O", "18h", 0.1659, 0.8341, 0.5652]], "relaxed_in": "r²SCAN", "starting_structure": "a calculated one from the Open Quantum Materials Database"}, "values": {"net_doping_per_cm3": [1e+18, 1e+19, 1e+20, 1e+21], "seebeck_coefficient_microvolt_per_K": {"300 K": [-678, -480, -284, -108], "600 K": [-752, -554, -356, -162], "900 K": [-794, -595, -397, -201]}, "seebeck_coefficient_with_scattering_by_density_of_states_microvolt_per_K": {"300 K": [-623, -425, -231, -61], "600 K": [-701, -503, -305, -113], "900 K": [-747, -549, -350, -154]}, "seebeck_coefficient_by_axis_microvolt_per_K": {"a": {"300 K": [-678, -480, -284, -106], "600 K": [-751, -552, -355, -161], "900 K": [-795, -597, -398, -203]}, "c": {"300 K": [-678, -480, -284, -110], "600 K": [-754, -556, -358, -165], "900 K": [-792, -593, -395, -198]}}, "conductivity_over_relaxation_time_1e18_per_ohm_m_s": {"300 K": [0.013, 0.13, 1.3, 11], "600 K": [0.0095, 0.094, 0.93, 8.2], "900 K": [0.0065, 0.065, 0.64, 5.7]}, "conductivity_over_relaxation_time_by_axis_1e18_per_ohm_m_s": {"a": {"300 K": [0.013, 0.13, 1.2, 11], "600 K": [0.0092, 0.092, 0.9, 7.9], "900 K": [0.0063, 0.063, 0.62, 5.6]}, "c": {"300 K": [0.013, 0.13, 1.3, 12], "600 K": [0.01, 0.1, 0.99, 8.7], "900 K": [0.0069, 0.069, 0.68, 6.1]}}, "fermi_level_above_the_conduction_band_bottom_eV": {"300 K": [-0.14, -0.08, -0.02, 0.07], "600 K": [-0.34, -0.22, -0.1, 0.03], "900 K": [-0.57, -0.4, -0.21, -0.02]}, "conductivity_mass_in_electron_masses": {"300 K": [2.2, 2.2, 2.2, 2.5], "600 K": [3.0, 3.0, 3.0, 3.4], "900 K": [4.3, 4.3, 4.4, 4.9]}, "seebeck_mass_in_electron_masses": {"300 K": [4.2, 4.2, 4.2, 3.9], "600 K": [3.7, 3.7, 3.7, 3.4], "900 K": [3.4, 3.4, 3.4, 3.2]}, "highest_power_factor_over_relaxation_time_1e10_W_per_m_K2_s": {"300 K": 15, "600 K": 22, "900 K": 23}, "doping_at_that_power_factor_per_cm3": {"300 K": 5e+20, "600 K": 8e+20, "900 K": 1e+21}, "seebeck_coefficient_at_that_power_factor_microvolt_per_K": {"300 K": -159, "600 K": -184, "900 K": -201}, "gap_of_these_bands_eV": 5.29}, "ground_state": {"method": "r²SCAN", "program": "dft", "energy_above_hull_meV_per_atom": 0, "magnetic_order": "none"}, "notes_on_the_results": {"notes": ["The bands are r²SCAN's, corrected by a fit to HSE06's own levels at 40 k-points. Near the edges the fit misses a point that is left out of it by about 7 meV, on average.", "The bands have a gap of 5.29 eV, against a gap of 4.09 eV in r²SCAN with spin–orbit coupling.", "Within 0.3 eV of their bottom, the conduction bands have minima at the zone-boundary point k = (0.5, 0, 0.5) (2 valleys), at the zone-boundary point k = (0.5, 0, 0.5) (one valley) and at the zone-boundary point k = (0, 0, 1.5) (one valley, 0.25 eV higher). Here k is in the reciprocal axes of the conventional cell. Valleys with a barrier of under 15 meV between them count as one.", "The highest power factor is sought among the dopings of 10¹⁷ to 10²¹ per cm³ that give the coefficient the carriers' own sign, and leave the Fermi level within 0.5 eV of the gap. At 900 K it is still rising at one of those limits.", "The remaining notes are on the crystal's structure and ground state.", "The crystal's relaxation began in space group C2 with 13 atoms in the primitive cell, and ended within 0.03 Å of the higher symmetry of space group R-3m."]}, "run_times": {"this_property": ["r²SCAN+SOC single point with band energies, 5 runs (13 atoms, 48 k-points): from 15 s (bands at 10 k-points) to 46 s (bands at 114 k-points) on 16 vCPUs (AMD EPYC), summing to 2.5 min.", "Gaussian-process model of a hybrid's correction to the bands, 3 runs: 2 s each on 4 vCPUs (AMD EPYC), summing to 6 s.", "HSE06+SOC single point with band energies, 2 runs (13 atoms, 3×3×3 k-mesh, light settings): 2.6 min (bands at 12 k-points) and 3.0 min (bands at 18 k-points) on 16 vCPUs (AMD EPYC).", "BoltzTraP2, band interpolation and Boltzmann transport (13 atoms, 12 bands, 258 irreducible k-points): 5 s on 4 vCPUs (AMD EPYC).", "BoltzTraP2, band interpolation and search for valleys (13 atoms, 12 bands, 258 irreducible k-points): 3 s on 4 vCPUs (AMD EPYC).", "Together these used 2.2 vCPU-hours."]}}